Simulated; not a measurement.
{"formula": "(NH4)2SnF6", "space_group": "P-3m1", "property": "orbital make-up of the electronic states", "method": {"name": "r²SCAN+rVV10, with Löwdin's projections of the states", "program": "our DFT code", "known_error": "In our tests on 61 crystals, our DFT code and VASP agreed within 0.05 eV on a centre and 1 point on a share nine times in ten, but another choice of orbitals often changes a share by 10 to 60% of itself, and typically moves a centre by 0.1 eV, or by 0.3 for an early metal's d and 0.7 for a metal's p."}, "notes": ["Our DFT code projects the states on free atoms' orbitals, made orthogonal by Löwdin's method, and our own script averages over energy, so counts and shares are approximate.", "A shell's centre is the mean energy of the middle 80% of its filled states, over all its element's atoms, and its marks are the means around their 10% and 90% points. Its count includes its share of the bonds, so a formally empty shell has one too.", "What a shell has below the lowest energy that is counted, as in the 2s bands of N, O and F, is left out, so its count can be short.", "Energies are from the valence-band top, and states are counted down to −12 eV, or −17 for Sn 5s. A shell may have gaps between its marks, so its centre is a mean and needn't be a level. Weight in a distant band can pull a mark far out, and the centre too.", "The shares of the highest filled and the lowest empty state are means over any states that are degenerate with them. Those within 0.3 eV can differ, since a flatter band nearby can outweigh that state.", "The rest of the states lies in shells that aren't named, such as most elements' outer s, or in no orbital, as between the atoms.", "These states are calculated without spin–orbit coupling, which would split Sn 5p.", "The remaining notes are on the crystal's structure and ground state.", "In a crystal of molecules, the gap in r²SCAN+rVV10 was typically 35 to 45% narrower than by G₀W₀ in our tests."], "structure": {"cell": {"a": 5.974, "c": 4.67}, "sites": [["N", "2d", "1/3", "2/3", 0.3037], ["H", "2d", "1/3", "2/3", 0.0847], ["H", "6i", 0.2409, 0.7591, 0.3816], ["Sn", "1a", 0, 0, 0], ["F", "6i", 0.1579, 0.8421, 0.7634]], "relaxed_in": "r²SCAN+rVV10", "starting_structure": "a calculated one from the Materials Project"}, "values": {"filled_shells": {"N 2p": {"electrons_per_atom": 4.2, "centre_eV": -5.08, "lower_mark_eV": -5.4, "upper_mark_eV": -3.4}, "H 1s": {"electrons_per_atom": 0.4, "centre_eV": -5.14, "lower_mark_eV": -5.4, "upper_mark_eV": -4.5}, "Sn 5s": {"electrons_per_atom": 0.5, "centre_eV": -4.8, "lower_mark_eV": -5.5, "upper_mark_eV": -4.3}, "Sn 5p": {"electrons_per_atom": 0.7, "centre_eV": -2.44, "lower_mark_eV": -3.0, "upper_mark_eV": -1.7}, "F 2p": {"electrons_per_atom": 5.6, "centre_eV": -0.93, "lower_mark_eV": -2.9, "upper_mark_eV": -0.1}}, "shares_within_0.3_eV_of_the_valence_band_top_percent": {"F 2p": 99, "N 2p": 1}, "shares_within_0.3_eV_of_the_conduction_band_bottom_percent": {"Sn 5s": 42, "H 1s": 21, "F 2p": 17, "Sn 5p": 1, "the rest": 19}, "shares_of_the_highest_filled_state_percent": {"F 2p": 100}, "shares_of_the_lowest_empty_state_percent": {"Sn 5s": 41, "H 1s": 23, "F 2p": 15, "the rest": 21}}, "ground_state": {"method": "r²SCAN+rVV10", "program": "our DFT code", "energy_above_hull_meV_per_atom": 0, "magnetic_order": "none"}, "run_times": {"this_property": ["Our DFT code, r²SCAN+rVV10 single point with density of states (17 atoms, 150 k-points, 1,452-point k-mesh for the density of states): 19 s on 16 vCPUs (Intel Xeon)."]}}